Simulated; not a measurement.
{"formula": "Cr3RuRh4", "space_group": "I4/mmm", "property": "magnetic ground state among collinear orders", "method": {"name": "r²SCAN", "program": "dft", "known_error": "On metals of V to Ni other than oxides and halides in our tests, it told rightly whether a magnet has a net moment or is an antiferromagnet in 82 of 96, made strong magnets' net moments 14% too large on average, and gave moments to 13 of 22 that have no magnetic order. Its competing phases and elements may have used any of our builds. Put on one zero, their energies agreed within 0.13 meV per atom in nine of ten, but about one magnetic run in fifty ended in another state."}, "notes": ["The moments are spins alone, and a site's is that within a sphere whose radius is about 0.4 of its atom's shortest bond.", "A label such as Cr1 counts that element's sites, in the structure's order.", "r²SCAN puts the magnetic metals Cr, Fe and Co too low in energy beside many of their compounds, so one that has been made can seem unstable, most of all where that element is among its competing phases.", "Plain r²SCAN's moments in the antiferromagnetic metals that we tested were about right where the measured ones are large, but 1 to 2 μB too high where those are about 2 μB or less. Plain r²SCAN also gives moments, small or large, to many metals that have no magnetic order.", "r²SCAN's large moments on Cr made several metals' volumes over 5% too large in our tests."], "caution": "Some of these results are doubtful; see the notes after them.", "values": {"magnetic_order": "antiferromagnetic", "kind_of_order_is_decided_in_this_method": true, "net_moment_μB_per_formula_unit": 0.0, "site_moments_μB": {"Cr1": [2.74, -2.74], "Cr2": [2.89, -2.89], "Ru": [1.22, -1.22], "Rh": [0.2, -0.2]}, "list_of_orders": [{"order": "the ground state's order (spins opposed in all of the Cr1–Ru pairs at 2.73 Å, all of the Cr2–Cr2 pairs at 2.73 Å and none of the Cr1–Cr2 pairs at 3.63 Å)", "energy_meV_per_magnetic_atom": -179}, {"order": "spins opposed in all of the Cr1–Ru pairs at 2.73 Å, all of the Cr2–Cr2 pairs at 2.73 Å and half of the Cr1–Cr2 pairs at 3.63 Å", "energy_meV_per_magnetic_atom": -116}, {"order": "spins opposed in half of the Cr1–Ru pairs at 2.73 Å, half of the Cr2–Cr2 pairs at 2.73 Å and all of the Cr1–Cr2 pairs at 3.63 Å (0.2 μB on Ru)", "energy_meV_per_magnetic_atom": -88}, {"order": "Cr opposed to Ru (spins opposed in all of the Cr1–Ru pairs at 2.73 Å, none of the Cr2–Cr2 pairs at 2.73 Å and none of the Cr1–Cr2 pairs at 3.63 Å)", "energy_meV_per_magnetic_atom": 0}]}, "structure": {"cell": {"a": 3.805, "c": 15.028}, "sites": [["Cr", "2a", 0, 0, 0], ["Cr", "4e", 0, 0, 0.2494], ["Ru", "2b", 0, 0, 0.5], ["Rh", "8g", 0, 0.5, 0.1246]], "relaxed_in": "r²SCAN", "starting_structure": "a calculated one from the Alexandria database"}, "ground_state": {"method": "r²SCAN", "program": "dft", "energy_above_hull_meV_per_atom": 14}, "notes_on_the_results": {"notes": ["By their coarse meshes of k-points, the list's energies can be several meV off.", "Spins are opposed in all of the Cr1–Ru pairs at 2.69 Å and in all of the Cr2–Cr2 pairs at 2.69 Å. The spins form alternating (100) layers, 1.9 Å apart.", "This is the lowest state found from 15 collinear starts. The list's distances and energies, per Cr or Ru atom, are from rougher runs with fewer k-points, on the structure relaxed from parallel spins. With the two compared states relaxed and with the full k-points, this state lies 199 meV per Cr or Ru atom below the state that parallel spins led to. Some spins of a parallel start turned over by themselves, so there is no relaxed parallel state to compare with. The list leaves out further states, from −68 up.", "The ground state leaves out spin–orbit coupling, which is strong on Ru, and can change or remove the moments, and with them the order and any gap."]}}